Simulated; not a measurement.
{"formula": "BaCaZnBi2", "space_group": "Cmc2_1", "property": "relaxed structure and formation energy", "method": {"name": "r²SCAN+rVV10", "program": "our DFT code", "known_error": "On compounds with a large volume per atom in our tests, it missed measured formation enthalpies by 0.06 eV per atom and volumes by 1.7% on average. Its competing phases and elements may have used one too. Put on one zero, their energies agreed within 0.13 meV per atom in nine of ten, but about one magnetic run in fifty ended in another state."}, "notes": ["A learned potential took the relaxation's first steps, and DFT finished it. No distortion of lower symmetry was looked for, except any that an order of spins or orbitals brings, so the crystal may be unstable against one.", "The values with spin–orbit coupling rest on a further run, with no atom moved. All the others leave it out. In our tests on six compounds, our DFT code and VASP differed by 0.01 eV per atom on average in the coupling's effect on the formation energy.", "The hull is built from a list of measured and predicted phases of these elements, in the same method. Most of those were relaxed by a learned potential and then loosely by DFT, which in a few left the potential's cell as it was.", "Without spin–orbit coupling, which lowers free atoms of Tl, Pb, Bi and Po, the cohesive energy is too high.", "A label such as Bi1 counts that element's sites, in the structure's order.", "The formation energy is relative to bcc Ba, fcc Ca, hcp Zn and rhombohedral Bi.", "Our list of phases has no other structure of this formula, so none was compared.", "Without spin–orbit coupling, the gap in r²SCAN+rVV10 of a compound of Pb, Bi or Po can be far wider than the real one, as it is in PbTe and Bi₂Te₃.", "With spin–orbit coupling a gap in r²SCAN+rVV10 is usually too narrow, so it needn't be nearer the real one than the gap without."], "caution": "Some of these results are doubtful; see the notes after them.", "values": {"formation_energy_eV_per_atom": -0.888, "energy_above_hull_meV_per_atom": 0, "cohesive_energy_eV_per_atom": 3.13, "band_gap_eV": 0.24, "gap_is_direct": false, "least_direct_gap_eV": 0.41, "density_g_per_cm3": 6.71, "volume_Å3_per_atom": 32.69, "magnetic_order": "none", "formation_energy_with_spin_orbit_eV_per_atom": -0.869, "band_gap_with_spin_orbit_eV": 0.0, "dimensions_of_bonding": 3, "is_polar": true, "nearest_neighbours_Å": {"Zn–Bi": 2.82, "Ca–Bi": 3.21, "Ba–Bi": 3.51}, "neighbours": {"Ba": "6 Bi at 3.51 to 3.98 Å, 1 Zn at 4.00 Å and 1 Ca at 4.07 Å", "Ca": "6 Bi (5 at 3.21 to 3.25 and 1 at 3.73 Å), 4 Zn (2 at 3.25 and 2 at 3.75 Å), 2 Ca at 3.76 Å and 1 Ba at 4.07 Å", "Zn": "4 Bi (2 at 2.82, 1 at 2.89 and 1 at 2.90 Å), 4 Ca (2 at 3.25 and 2 at 3.75 Å) and 1 Ba at 4.00 Å", "Bi1": "2 Zn at 2.82 Å (115° apart), 2 Ca at 3.21 and 3.73 Å and 4 Ba (2 at 3.51, 1 at 3.64 and 1 at 3.98 Å)", "Bi2": "2 Zn at 2.89 and 2.90 Å (117° apart), 4 Ca (2 at 3.23 and 2 at 3.25 Å) and 2 Ba at 3.52 Å"}, "lowest_mixture_of_other_formulas": [{"formula": "Ba2ZnBi2", "space_group": "Ibam", "share_of_atoms": 0.493, "formation_energy_eV_per_atom": -0.938, "structure_is_from": "the Materials Project"}, {"formula": "Ca9Zn4Bi9", "space_group": "Pbam", "share_of_atoms": 0.489, "formation_energy_eV_per_atom": -0.812, "structure_is_from": "the Materials Project"}, {"formula": "BaZn13", "space_group": "Fm-3c", "share_of_atoms": 0.013, "formation_energy_eV_per_atom": -0.219, "structure_is_from": "the Materials Project"}, {"formula": "Ba2Bi3", "space_group": "Immm", "share_of_atoms": 0.005, "formation_energy_eV_per_atom": -0.952, "structure_is_from": "the Materials Project"}], "energy_above_that_mixture_meV_per_atom": -21}, "structure": {"cell": {"a": 4.746, "b": 18.498, "c": 7.447}, "sites": [["Ba", "4a", 0, 0.2022, 0], ["Ca", "4a", 0, 0.014, 0.284], ["Zn", "4a", 0, 0.4122, 0.1273], ["Bi", "4a", 0, 0.1582, 0.5231], ["Bi", "4a", 0, 0.4384, 0.5095]], "relaxed_in": "r²SCAN+rVV10", "before_relaxation": {"source": "a calculated one from the Open Quantum Materials Database", "space_group": "Cmc2_1", "cell": {"a": 4.791, "b": 18.752, "c": 7.554}, "sites": [["Ba", "4a", 0, 0.1997, 0], ["Ca", "4a", 0, 0.0145, 0.2971], ["Zn", "4a", 0, 0.4091, 0.1424], ["Bi", "4a", 0, 0.1597, 0.5276], ["Bi", "4a", 0, 0.4402, 0.5228]]}}, "notes_on_the_results": {"notes": ["With a gap as narrow as this crystal's, r²SCAN+rVV10 can put the wrong valley lowest, as it does in Ge.", "The relaxed crystal is itself among the listed phases, one from OQMD.", "No moments survive from a start with parallel spins.", "The band gap is indirect, from a point near k = (0, 0.17, 0) to the zone-boundary point k = (0, 1, 0). At their nearest, the two edges' k-points lie 0.28 Å⁻¹ apart. The least direct gap lies at a point near k = (0, 0.15, 0). Here k is in the reciprocal axes of the conventional cell.", "With spin–orbit coupling it has no gap, as the valence and conduction bands overlap by at least 0.19 eV."]}, "run_times": {"relaxation_and_ground_state": ["The learned potential PET-MAD, first guess at the structure, which DFT may not use (10 atoms): 12 s on 4 vCPUs (Intel Xeon).", "Our DFT code, r²SCAN+rVV10 single point, 6 runs (10 atoms): from 9 s (48 k-points, light settings) to 36 s (144 k-points) on 4 vCPUs (AMD EPYC), summing to 2.4 min.", "Our DFT code, r²SCAN+rVV10 relaxation (10 atoms, 60 k-points, 5 steps): 14 s on 16 vCPUs (AMD EPYC).", "Our DFT code, r²SCAN+rVV10 single point with band energies (10 atoms, 80 k-points, bands at 102 k-points): 28 s on 16 vCPUs (AMD EPYC).", "Our DFT code, r²SCAN+rVV10 single point with band energies, 2 runs (10 atoms, 80 k-points): 21 s (bands at 14 k-points) and 25 s (bands at 18 k-points) on 4 vCPUs (AMD EPYC).", "Our DFT code, r²SCAN+rVV10+SOC single point with band energies (10 atoms, 48 k-points, bands at 11 k-points): 25 s on 16 vCPUs (AMD EPYC).", "Together these used 31 vCPU-minutes."]}}